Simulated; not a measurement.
{"formula": "Zn2SnSiP4", "space_group": "I-4", "property": "Pockels effect", "method": {"name": "r²SCAN perturbation theory for χ⁽²⁾, the Raman tensors, the Born charges and the vibrations at Γ, in a clamped cell at 0 K and at low optical frequency", "program": "The DFT code, with our own scripts for combining those by Veithen, Gonze and Ghosez's formula", "known_error": "In our tests on three crystals whose gaps in r²SCAN are under 1.5 eV, CdSe's r was 0.9 times the measured one, GaAs's 1.4 times, and CuCl's had the wrong sign."}, "notes": ["r is in Voigt's notation, with x, y and z along a, b and c. Symmetry gives the entries that aren't listed, and all change sign in the inverted crystal.", "Each largest value is over all polarisations of the light and directions of the field. The field's sense, which isn't given, is the one that makes r positive, and its parts' signs follow that.", "A field E changes the refractive index n by −n³rE/2.", "The values leave out spin–orbit coupling.", "The remaining notes are on the crystal's structure and ground state.", "The gap in r²SCAN is typically 20 to 30% too narrow, by our tests."], "structure": {"cell": {"a": 5.512, "c": 10.9}, "sites": [["Zn", "2a", 0, 0, 0], ["Zn", "2c", 0, 0.5, 0.25], ["Sn", "2b", 0, 0, 0.5], ["Si", "2d", 0, 0.5, 0.75], ["P", "8g", 0.2284, 0.2482, 0.8667]], "relaxed_in": "r²SCAN", "starting_structure": "a calculated one from the Open Quantum Materials Database"}, "values": {"largest_r_pm_per_V": 2.73, "largest_n3r_pm_per_V": 86.1, "largest_n3r_over_the_permittivity_along_the_field_pm_per_V": 7.1, "of_the_largest_r": {"light_polarised": "at θ = 54° from z and φ = 39° from x", "field": "at θ = 55° from z and φ = 37° from x", "electrons_part_pm_per_V": 2.93, "ions_part_pm_per_V": -0.19, "clamped_permittivity_along_the_field": 12.1, "vibrations_that_give_most": [{"frequency_cm-1": 344, "part_pm_per_V": -0.17, "kinetic_energy": "83% on P and 14% on Sn"}, {"frequency_cm-1": 317, "part_pm_per_V": 0.06, "kinetic_energy": "82% on P and 16% on Zn"}]}, "r_pm_per_V": {"r41": 2.3, "r63": 2.29, "r51": 0.59, "r13": 0.53}, "electrons_parts_pm_per_V": {"r41": 2.44, "r63": 2.46, "r51": 0.66, "r13": 0.66}, "ions_parts_pm_per_V": {"r41": -0.14, "r63": -0.17, "r51": -0.07, "r13": -0.14}, "refractive_indices_for_light_polarised": {"across c": 3.154, "along c": 3.166}}, "ground_state": {"method": "r²SCAN", "program": "dft", "energy_above_hull_meV_per_atom": 9, "magnetic_order": "none"}, "notes_on_the_results": {"notes": ["The electrons' response keeps r²SCAN's own gap, which is about 1.5 eV on its k-mesh, though a mesh can miss the band edges. The cell is clamped, as above its acoustic resonances, so the part that a piezoelectric strain adds is left out.", "The product n³r is largest for about the same light and field as r.", "The ratio of n³r to the clamped permittivity along the field is largest for about the same light and field as r."]}, "run_times": {"this_property": ["r²SCAN DFPT Raman tensors and χ⁽²⁾ with their ground state (8 atoms, 4×4×4 k-mesh, 7×7×7 k-mesh for the density and further k-points of its own for the field's response): 6.1 min on 16 vCPUs (AMD EPYC).", "r²SCAN DFPT Γ-point phonons, permittivity and Born charges with their ground state (8 atoms, 5×5×5 k-mesh, further k-points of its own for the field's response): 18 s on 16 vCPUs (AMD EPYC).", "Together these used 1.7 vCPU-hours."]}}